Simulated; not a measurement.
{"formula": "TeSe2", "space_group": "C2", "property": "Bader charges", "method": {"name": "r²SCAN+rVV10, with Bader's analysis of the density", "program": "our DFT code", "known_error": "In our tests on over 100 crystals, our DFT code's and VASP's mean charges of an element differed by 0.01 e in the median, and by about 0.3 e at most, in perchlorates, where our DFT code's match a calculation with all the electrons."}, "notes": ["A Bader charge is not an oxidation state: in a salt it's usually smaller, and in an alloy it also counts how the atoms share the space.", "Our own script averages the atoms' charges, and gives any maximum of the density on a bond between two like atoms of a non-metal or metalloid to those atoms.", "The values leave out spin–orbit coupling.", "The remaining notes are on the crystal's structure and ground state.", "Without spin–orbit coupling, a narrow gap in r²SCAN+rVV10 of a compound of Sb, Te, Hg or Tl can be too wide as well as too narrow."], "values": {"mean_charges_e": {"Te": 0.39, "Se": -0.19}, "mean_basin_volumes_Å3": {"Te": 31.4, "Se": 27.5}}, "structure": {"cell": {"a": 7.601, "b": 4.257, "c": 5.345, "beta": 91.11}, "sites": [["Te", "2a", 0, 0, 0], ["Se", "4c", 0.1157, 0.6172, 0.6599]], "relaxed_in": "r²SCAN+rVV10", "starting_structure": "a calculated one from the Alexandria database"}, "ground_state": {"method": "r²SCAN+rVV10", "program": "our DFT code", "energy_above_hull_meV_per_atom": 0, "magnetic_order": "none"}, "notes_on_the_results": {"notes": ["The remaining notes are on the crystal's structure and ground state.", "The crystal's relaxation began in space group P1 with 6 atoms in the primitive cell, and ended within 0.03 Å of the higher symmetry of space group C2."]}, "run_times": {"this_property": ["Our DFT code, r²SCAN+rVV10 single point with Bader charges (3 atoms, 480 k-points): 14 s on 4 vCPUs (AMD EPYC)."]}}